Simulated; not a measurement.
{"material": "monolayer WS₂ on Au(100)", "family": "contacts to monolayer semiconductors", "design": {"channel": "WS2", "contact": "Au", "face": "(100)"}, "system": "monolayer WS₂ on Au(100)", "channel": "WS₂", "contact": "Au", "contact_structure": "fcc", "contact_face": "(100)", "method": "One unstrained sheet on a slab of the contact, relaxed in r²SCAN+rVV10 by our DFT code, with 0.1 eV of Gaussian smearing, from a structure that the learned potential PET-MAD had chosen and relaxed. The free sheet's HSE06 band edges, with spin–orbit shifts from r²SCAN in VASP, are placed by the electrostatic potential at the sheet's innermost atoms. The values are the cells' weighted mean.", "check_against_measurements": {"summary": "Against published spectra of 18 monolayers on clean conductors (such as those of Bruix et al.), hole barriers were 0.20 eV off (root mean square, and 0.64 at worst), and the change from one channel to another 0.13 eV off, while three monolayer transistors' electron barriers (Xing et al. and Liu et al.) were 0.16 to 0.63 eV under the calculated ones. The change from one contact to another is much less sure: in those spectra it was 0.23 eV off, no better than predicting no change (0.20), and in devices, mostly of thicker flakes that were calculated as one sheet, it was 0.34 eV off against 0.42, a gain that rests on one laboratory's series, with only 5 of 14 large calculated changes measured at half their size or more. One more measured contact gave no result, as its relaxation didn't settle. A later comparison, with one spectrum each of MoSSe, WSSe, PtTe₂, phosphorene, arsenene and PbI₂ (such as that of Sakano et al.), was worse: their hole barriers were 0.38 eV off (0.73 for phosphorene), and a change of channel 0.41 eV, against 0.73 for predicting none. Beyond those, only the dichalcogenides of Mo and W, PtSe₂, InSe and GaSe were compared. The other properties, the metallic compounds and most of the other contacts weren't.", "properties": {"electron barrier": {"bar": "missed, with an error of 0.23 eV in a change of contact in spectra, against 0.20 for predicting no change, though it met the bar in devices and, over all the spectra, for a change of channel", "least_change_taken_as_resolved": "0.45 eV"}, "hole barrier": {"bar": "missed, with an error of 0.23 eV in a change of contact in spectra, against 0.20 for predicting no change, though it met the bar in devices and, over all the spectra, for a change of channel", "least_change_taken_as_resolved": "0.45 eV"}}, "failed": {"a barrier's change between two contacts, against spectra": "an error in a change of 0.23 eV, against a bar of 0.40 and 0.20 for predicting no change, though it beat that against devices"}}, "limits": "This is an ideal, clean and static contact to an undoped sheet, unlike a metal that is evaporated straight onto one. The free sheet's edges are moved rigidly, which leaves out the contact's screening of the gap and the mixing of their states. Barriers read from transistors can be far lower. Only Fe, Co and Ni have spin, and no charge density wave is looked for. The sheet can shift one thin slab's work function by up to about 0.3 eV.", "definitions": "The electron barrier is the sheet's conduction edge less the Fermi level, and the hole barrier the Fermi level less its valence edge. The spacing is between the two facing planes of atoms. The work of separation parts the two without letting either relax.", "free_sheet": {"lattice_A": [3.17, 3.17], "ionisation_energy_eV": 5.89, "electron_affinity_eV": 3.823}, "values": {"electron_barrier_eV": 0.843, "hole_barrier_eV": 1.223, "work_function_of_slab_underside_eV": 5.188, "vacuum_level_change_on_adding_sheet_eV": -0.492, "rigid_work_of_separation_J_per_m2": 0.654, "spacing_between_outer_planes_A": 2.781}, "cells": [{"contact_thickness": "5 planes", "contact_strains": [0.0043, -0.0337], "area_A2": 130.5, "weight": 0.5, "values": {"electron_barrier_eV": 0.836, "hole_barrier_eV": 1.23, "work_function_of_slab_underside_eV": 5.169, "vacuum_level_change_on_adding_sheet_eV": -0.477, "rigid_work_of_separation_J_per_m2": 0.659, "spacing_between_outer_planes_A": 2.778}, "largest_force_eV_per_A": 0.009, "structure_from_learned_potential": {"cell_A": [[-3.17, 10.98, 0.0], [-11.093, -2.745, 0.0], [0.0, 0.0, 28.443]], "symbols": ["W", "S", "S", "W", "S", "S", "W", "S", "S", "W", "S", "S", "W", "S", "S", "W", "S", "S", "W", "S", "S", "W", "S", "S", "W", "S", "S", "W", "S", "S", "W", "S", "S", "W", "S", "S", "W", "S", "S", "W", "S", "S", "W", "S", "S", "Au", "Au", "Au", "Au", "Au", "Au", "Au", "Au", "Au", "Au", "Au", "Au", "Au", "Au", "Au", "Au", "Au", "Au", "Au", "Au", "Au", "Au", "Au", "Au", "Au", "Au", "Au", "Au", "Au", "Au", "Au", "Au", "Au", "Au", "Au", "Au", "Au", "Au", "Au", "Au", "Au", "Au", "Au", "Au", "Au", "Au", "Au", "Au", "Au", "Au", "Au", "Au", "Au", "Au", "Au", "Au", "Au", "Au", "Au", "Au", "Au", "Au", "Au", "Au", "Au", "Au", "Au", "Au", "Au", "Au", "Au", "Au", "Au", "Au", "Au", "Au", "Au", "Au", "Au", "Au"], "positions_A": [[-22.204, 6.423, 19.88], [-22.22, 8.257, 21.438], [-22.206, 8.248, 18.302], [-23.797, 9.166, 19.854], [-23.8, 11.0, 21.409], [-23.786, 11.001, 18.266], [-25.372, 11.913, 19.831], [-25.371, 13.732, 21.411], [-25.352, 13.764, 18.268], [-19.027, 6.412, 19.884], [-19.03, 8.247, 21.443], [-19.043, 8.231, 18.309], [-20.625, 9.158, 19.88], [-20.62, 10.999, 21.426], [-20.626, 10.974, 18.288], [-22.205, 11.907, 19.854], [-22.194, 13.734, 21.421], [-22.195, 13.746, 18.282], [-23.779, 14.657, 19.864], [-23.787, 16.478, 21.443], [-23.779, 16.498, 18.308], [-15.854, 6.41, 19.85], [-15.857, 8.24, 21.421], [-15.868, 8.235, 18.283], [-17.45, 9.151, 19.864], [-17.444, 10.993, 21.412], [-17.463, 10.96, 18.27], [-19.034, 11.893, 19.846], [-19.015, 13.73, 21.401], [-19.027, 13.715, 18.263], [-20.608, 14.644, 19.85], [-20.598, 16.47, 21.426], [-20.61, 16.476, 18.29], [-12.684, 6.422, 19.846], [-12.701, 8.245, 21.426], [-12.684, 8.261, 18.287], [-14.281, 9.162, 19.854], [-14.292, 10.998, 21.409], [-14.288, 10.984, 18.267], [-15.869, 11.902, 19.831], [-15.861, 13.735, 21.39], [-15.856, 13.731, 18.245], [-17.439, 14.645, 19.823], [-17.434, 16.469, 21.401], [-17.427, 16.486, 18.262], [-10.748, 6.097, 15.564], [-7.996, 6.855, 15.527], [-5.252, 7.606, 15.521], [-2.457, 8.213, 15.546], [-9.862, 3.364, 15.544], [-7.121, 4.128, 15.496], [-4.376, 4.882, 15.544], [-1.571, 5.484, 15.6], [-9.013, 0.63, 15.508], [-6.272, 1.391, 15.512], [-3.521, 2.14, 15.561], [-0.713, 2.744, 15.544], [-8.305, -2.126, 15.513], [-5.555, -1.369, 15.529], [-2.804, -0.623, 15.526], [-0.005, -0.012, 15.496], [-12.48, 7.205, 13.424], [-9.707, 7.892, 13.424], [-6.933, 8.578, 13.424], [-4.16, 9.264, 13.424], [-11.688, 4.46, 13.424], [-8.914, 5.147, 13.424], [-6.141, 5.833, 13.424], [-3.368, 6.519, 13.424], [-10.895, 1.716, 13.424], [-8.122, 2.402, 13.424], [-5.349, 3.088, 13.424], [-2.575, 3.774, 13.424], [-10.103, -1.029, 13.424], [-7.33, -0.343, 13.424], [-4.556, 0.343, 13.424], [-1.783, 1.029, 13.424], [0.0, 0.0, 11.282], [-8.32, -2.059, 11.282], [-5.547, -1.372, 11.282], [-2.773, -0.686, 11.282], [-2.377, 8.235, 11.282], [-10.697, 6.176, 11.282], [-7.924, 6.862, 11.282], [-5.15, 7.548, 11.282], [-1.585, 5.49, 11.282], [-9.905, 3.431, 11.282], [-7.132, 4.117, 11.282], [-4.358, 4.804, 11.282], [-0.792, 2.745, 11.282], [-9.112, 0.686, 11.282], [-6.339, 1.372, 11.282], [-3.566, 2.059, 11.282], [-1.783, 1.029, 9.128], [-10.103, -1.029, 9.128], [-7.33, -0.343, 9.128], [-4.556, 0.343, 9.128], [-4.16, 9.264, 9.128], [-12.48, 7.205, 9.128], [-9.707, 7.892, 9.128], [-6.933, 8.578, 9.128], [-3.368, 6.519, 9.128], [-11.688, 4.46, 9.128], [-8.914, 5.147, 9.128], [-6.141, 5.833, 9.128], [-2.575, 3.774, 9.128], [-10.895, 1.716, 9.128], [-8.122, 2.402, 9.128], [-5.349, 3.088, 9.128], [-3.566, 2.059, 7.0], [-0.792, 2.745, 7.0], [-9.112, 0.686, 7.0], [-6.339, 1.372, 7.0], [-2.773, -0.686, 7.0], [0.0, 0.0, 7.0], [-8.32, -2.059, 7.0], [-5.547, -1.372, 7.0], [-5.15, 7.548, 7.0], [-2.377, 8.235, 7.0], [-10.697, 6.176, 7.0], [-7.924, 6.862, 7.0], [-4.358, 4.804, 7.0], [-1.585, 5.49, 7.0], [-9.905, 3.431, 7.0], [-7.132, 4.117, 7.0]]}, "structure_after_dft": {"cell_A": [[-3.17, 10.98, 0.0], [-11.093, -2.745, 0.0], [0.0, 0.0, 28.443]], "symbols": ["W", "S", "S", "W", "S", "S", "W", "S", "S", "W", "S", "S", "W", "S", "S", "W", "S", "S", "W", "S", "S", "W", "S", "S", "W", "S", "S", "W", "S", "S", "W", "S", "S", "W", "S", "S", "W", "S", "S", "W", "S", "S", "W", "S", "S", "Au", "Au", "Au", "Au", "Au", "Au", "Au", "Au", "Au", "Au", "Au", "Au", "Au", "Au", "Au", "Au", "Au", "Au", "Au", "Au", "Au", "Au", "Au", "Au", "Au", "Au", "Au", "Au", "Au", "Au", "Au", "Au", "Au", "Au", "Au", "Au", "Au", "Au", "Au", "Au", "Au", "Au", "Au", "Au", "Au", "Au", "Au", "Au", "Au", "Au", "Au", "Au", "Au", "Au", "Au", "Au", "Au", "Au", "Au", "Au", "Au", "Au", "Au", "Au", "Au", "Au", "Au", "Au", "Au", "Au", "Au", "Au", "Au", "Au", "Au", "Au", "Au", "Au", "Au", "Au"], "positions_A": [[-22.203, 6.419, 19.843], [-22.217, 8.252, 21.402], [-22.205, 8.245, 18.273], [-23.795, 9.163, 19.823], [-23.797, 10.994, 21.384], [-23.79, 11.001, 18.252], [-25.373, 11.911, 19.813], [-25.373, 13.732, 21.388], [-25.36, 13.757, 18.255], [-19.029, 6.412, 19.845], [-19.033, 8.243, 21.408], [-19.039, 8.233, 18.278], [-20.622, 9.156, 19.843], [-20.621, 10.993, 21.396], [-20.624, 10.978, 18.266], [-22.205, 11.906, 19.827], [-22.196, 13.733, 21.394], [-22.201, 13.742, 18.262], [-23.783, 14.655, 19.836], [-23.787, 16.479, 21.408], [-23.781, 16.488, 18.278], [-15.859, 6.411, 19.824], [-15.86, 8.238, 21.394], [-15.87, 8.238, 18.262], [-17.452, 9.151, 19.836], [-17.448, 10.99, 21.388], [-17.463, 10.966, 18.255], [-19.036, 11.896, 19.823], [-19.023, 13.731, 21.38], [-19.032, 13.72, 18.248], [-20.613, 14.646, 19.824], [-20.604, 16.471, 21.396], [-20.614, 16.476, 18.264], [-12.689, 6.42, 19.823], [-12.7, 8.244, 21.396], [-12.688, 8.255, 18.266], [-14.282, 9.159, 19.827], [-14.289, 10.994, 21.384], [-14.291, 10.985, 18.252], [-15.87, 11.901, 19.813], [-15.865, 13.734, 21.372], [-15.863, 13.733, 18.24], [-17.446, 14.647, 19.807], [-17.441, 16.471, 21.38], [-17.436, 16.484, 18.248], [-10.732, 6.124, 15.508], [-7.967, 6.863, 15.476], [-5.214, 7.585, 15.469], [-2.433, 8.22, 15.495], [-9.87, 3.386, 15.493], [-7.12, 4.131, 15.456], [-4.373, 4.86, 15.496], [-1.577, 5.486, 15.522], [-9.044, 0.647, 15.459], [-6.298, 1.394, 15.466], [-3.537, 2.116, 15.508], [-0.735, 2.738, 15.494], [-8.318, -2.104, 15.466], [-5.562, -1.364, 15.48], [-2.796, -0.649, 15.476], [-0.006, -0.017, 15.456], [-12.48, 7.205, 13.39], [-9.707, 7.892, 13.39], [-6.933, 8.578, 13.39], [-4.16, 9.264, 13.39], [-11.688, 4.46, 13.39], [-8.914, 5.147, 13.39], [-6.141, 5.833, 13.39], [-3.368, 6.519, 13.39], [-10.895, 1.716, 13.39], [-8.122, 2.402, 13.39], [-5.349, 3.088, 13.39], [-2.575, 3.774, 13.39], [-10.103, -1.029, 13.39], [-7.33, -0.343, 13.39], [-4.556, 0.343, 13.39], [-1.783, 1.029, 13.39], [0.0, 0.0, 11.282], [-8.32, -2.059, 11.282], [-5.547, -1.372, 11.282], [-2.773, -0.686, 11.282], [-2.377, 8.235, 11.282], [-10.697, 6.176, 11.282], [-7.924, 6.862, 11.282], [-5.15, 7.548, 11.282], [-1.585, 5.49, 11.282], [-9.905, 3.431, 11.282], [-7.132, 4.117, 11.282], [-4.358, 4.804, 11.282], [-0.792, 2.745, 11.282], [-9.112, 0.686, 11.282], [-6.339, 1.372, 11.282], [-3.566, 2.059, 11.282], [-1.783, 1.029, 9.174], [-10.103, -1.029, 9.174], [-7.33, -0.343, 9.174], [-4.556, 0.343, 9.174], [-4.16, 9.264, 9.174], [-12.48, 7.205, 9.174], [-9.707, 7.892, 9.174], [-6.933, 8.578, 9.174], [-3.368, 6.519, 9.174], [-11.688, 4.46, 9.174], [-8.914, 5.147, 9.174], [-6.141, 5.833, 9.174], [-2.575, 3.774, 9.174], [-10.895, 1.716, 9.174], [-8.122, 2.402, 9.174], [-5.349, 3.088, 9.174], [-3.566, 2.059, 7.089], [-0.792, 2.745, 7.089], [-9.112, 0.686, 7.089], [-6.339, 1.372, 7.089], [-2.773, -0.686, 7.089], [0.0, 0.0, 7.089], [-8.32, -2.059, 7.089], [-5.547, -1.372, 7.089], [-5.15, 7.548, 7.089], [-2.377, 8.235, 7.089], [-10.697, 6.176, 7.089], [-7.924, 6.862, 7.089], [-4.358, 4.804, 7.089], [-1.585, 5.49, 7.089], [-9.905, 3.431, 7.089], [-7.132, 4.117, 7.089]]}}, {"contact_thickness": "6 planes", "contact_strains": [0.0043, -0.0337], "area_A2": 130.5, "weight": 0.5, "values": {"electron_barrier_eV": 0.85, "hole_barrier_eV": 1.216, "work_function_of_slab_underside_eV": 5.208, "vacuum_level_change_on_adding_sheet_eV": -0.507, "rigid_work_of_separation_J_per_m2": 0.649, "spacing_between_outer_planes_A": 2.785}, "largest_force_eV_per_A": 0.007, "structure_from_learned_potential": {"cell_A": [[-3.17, 10.98, 0.0], [-11.093, -2.745, 0.0], [0.0, 0.0, 30.593]], "symbols": ["W", "S", "S", "W", "S", "S", "W", "S", "S", "W", "S", "S", "W", "S", "S", "W", "S", "S", "W", "S", "S", "W", "S", "S", "W", "S", "S", "W", "S", "S", "W", "S", "S", "W", "S", "S", "W", "S", "S", "W", "S", "S", "W", "S", "S", "Au", "Au", "Au", "Au", "Au", "Au", "Au", "Au", "Au", "Au", "Au", "Au", "Au", "Au", "Au", "Au", "Au", "Au", "Au", "Au", "Au", "Au", "Au", "Au", "Au", "Au", "Au", "Au", "Au", "Au", "Au", "Au", "Au", "Au", "Au", "Au", "Au", "Au", "Au", "Au", "Au", "Au", "Au", "Au", "Au", "Au", "Au", "Au", "Au", "Au", "Au", "Au", "Au", "Au", "Au", "Au", "Au", "Au", "Au", "Au", "Au", "Au", "Au", "Au", "Au", "Au", "Au", "Au", "Au", "Au", "Au", "Au", "Au", "Au", "Au", "Au", "Au", "Au", "Au", "Au", "Au", "Au", "Au", "Au", "Au", "Au", "Au", "Au", "Au", "Au", "Au", "Au", "Au", "Au", "Au", "Au"], "positions_A": [[-22.204, 6.423, 22.03], [-22.22, 8.257, 23.588], [-22.206, 8.248, 20.451], [-23.797, 9.166, 22.005], [-23.799, 11.0, 23.56], [-23.786, 11.002, 20.418], [-25.372, 11.913, 21.983], [-25.371, 13.732, 23.562], [-25.353, 13.764, 20.42], [-19.027, 6.412, 22.033], [-19.03, 8.247, 23.593], [-19.042, 8.232, 20.458], [-20.624, 9.158, 22.03], [-20.62, 10.999, 23.577], [-20.626, 10.976, 20.439], [-22.205, 11.907, 22.005], [-22.194, 13.734, 23.572], [-22.195, 13.746, 20.433], [-23.78, 14.657, 22.014], [-23.786, 16.479, 23.592], [-23.779, 16.497, 20.457], [-15.854, 6.411, 22.001], [-15.857, 8.24, 23.572], [-15.868, 8.235, 20.434], [-17.45, 9.151, 22.015], [-17.444, 10.993, 23.563], [-17.463, 10.961, 20.421], [-19.034, 11.894, 21.998], [-19.016, 13.731, 23.553], [-19.027, 13.716, 20.414], [-20.609, 14.645, 22.001], [-20.599, 16.471, 23.576], [-20.61, 16.476, 20.441], [-12.684, 6.422, 21.997], [-12.701, 8.245, 23.576], [-12.684, 8.261, 20.438], [-14.281, 9.162, 22.005], [-14.291, 10.998, 23.561], [-14.288, 10.985, 20.419], [-15.869, 11.902, 21.983], [-15.861, 13.736, 23.542], [-15.856, 13.732, 20.397], [-17.439, 14.646, 21.975], [-17.435, 16.47, 23.553], [-17.428, 16.485, 20.414], [-10.745, 6.102, 17.711], [-7.992, 6.855, 17.675], [-5.247, 7.603, 17.668], [-2.453, 8.215, 17.694], [-9.864, 3.368, 17.692], [-7.121, 4.127, 17.644], [-4.376, 4.878, 17.692], [-1.572, 5.485, 17.745], [-9.018, 0.632, 17.655], [-6.275, 1.391, 17.659], [-3.524, 2.135, 17.708], [-0.717, 2.744, 17.691], [-8.306, -2.122, 17.66], [-5.555, -1.369, 17.677], [-2.802, -0.626, 17.674], [-0.005, -0.011, 17.644], [-12.48, 7.205, 15.572], [-9.707, 7.892, 15.572], [-6.933, 8.578, 15.572], [-4.16, 9.264, 15.572], [-11.688, 4.46, 15.572], [-8.914, 5.147, 15.572], [-6.141, 5.833, 15.572], [-3.368, 6.519, 15.572], [-10.895, 1.716, 15.572], [-8.122, 2.402, 15.572], [-5.349, 3.088, 15.572], [-2.575, 3.774, 15.572], [-10.103, -1.029, 15.572], [-7.33, -0.343, 15.572], [-4.556, 0.343, 15.572], [-1.783, 1.029, 15.572], [0.0, 0.0, 13.427], [-8.32, -2.059, 13.427], [-5.547, -1.372, 13.427], [-2.773, -0.686, 13.427], [-2.377, 8.235, 13.427], [-10.697, 6.176, 13.427], [-7.924, 6.862, 13.427], [-5.15, 7.548, 13.427], [-1.585, 5.49, 13.427], [-9.905, 3.431, 13.427], [-7.132, 4.117, 13.427], [-4.358, 4.804, 13.427], [-0.792, 2.745, 13.427], [-9.112, 0.686, 13.427], [-6.339, 1.372, 13.427], [-3.566, 2.059, 13.427], [-1.783, 1.029, 11.282], [-10.103, -1.029, 11.282], [-7.33, -0.343, 11.282], [-4.556, 0.343, 11.282], [-4.16, 9.264, 11.282], [-12.48, 7.205, 11.282], [-9.707, 7.892, 11.282], [-6.933, 8.578, 11.282], [-3.368, 6.519, 11.282], [-11.688, 4.46, 11.282], [-8.914, 5.147, 11.282], [-6.141, 5.833, 11.282], [-2.575, 3.774, 11.282], [-10.895, 1.716, 11.282], [-8.122, 2.402, 11.282], [-5.349, 3.088, 11.282], [-3.566, 2.059, 9.128], [-0.792, 2.745, 9.128], [-9.112, 0.686, 9.128], [-6.339, 1.372, 9.128], [-2.773, -0.686, 9.128], [0.0, 0.0, 9.128], [-8.32, -2.059, 9.128], [-5.547, -1.372, 9.128], [-5.15, 7.548, 9.128], [-2.377, 8.235, 9.128], [-10.697, 6.176, 9.128], [-7.924, 6.862, 9.128], [-4.358, 4.804, 9.128], [-1.585, 5.49, 9.128], [-9.905, 3.431, 9.128], [-7.132, 4.117, 9.128], [-5.349, 3.088, 7.0], [-2.575, 3.774, 7.0], [-10.895, 1.716, 7.0], [-8.122, 2.402, 7.0], [-4.556, 0.343, 7.0], [-1.783, 1.029, 7.0], [-10.103, -1.029, 7.0], [-7.33, -0.343, 7.0], [-6.933, 8.578, 7.0], [-4.16, 9.264, 7.0], [-12.48, 7.205, 7.0], [-9.707, 7.892, 7.0], [-6.141, 5.833, 7.0], [-3.368, 6.519, 7.0], [-11.688, 4.46, 7.0], [-8.914, 5.147, 7.0]]}, "structure_after_dft": {"cell_A": [[-3.17, 10.98, 0.0], [-11.093, -2.745, 0.0], [0.0, 0.0, 30.593]], "symbols": ["W", "S", "S", "W", "S", "S", "W", "S", "S", "W", "S", "S", "W", "S", "S", "W", "S", "S", "W", "S", "S", "W", "S", "S", "W", "S", "S", "W", "S", "S", "W", "S", "S", "W", "S", "S", "W", "S", "S", "W", "S", "S", "W", "S", "S", "Au", "Au", "Au", "Au", "Au", "Au", "Au", "Au", "Au", "Au", "Au", "Au", "Au", "Au", "Au", "Au", "Au", "Au", "Au", "Au", "Au", "Au", "Au", "Au", "Au", "Au", "Au", "Au", "Au", "Au", "Au", "Au", "Au", "Au", "Au", "Au", "Au", "Au", "Au", "Au", "Au", "Au", "Au", "Au", "Au", "Au", "Au", "Au", "Au", "Au", "Au", "Au", "Au", "Au", "Au", "Au", "Au", "Au", "Au", "Au", "Au", "Au", "Au", "Au", "Au", "Au", "Au", "Au", "Au", "Au", "Au", "Au", "Au", "Au", "Au", "Au", "Au", "Au", "Au", "Au", "Au", "Au", "Au", "Au", "Au", "Au", "Au", "Au", "Au", "Au", "Au", "Au", "Au", "Au", "Au", "Au"], "positions_A": [[-22.202, 6.419, 21.983], [-22.216, 8.252, 23.542], [-22.204, 8.245, 20.413], [-23.794, 9.163, 21.963], [-23.797, 10.995, 23.524], [-23.79, 11.001, 20.392], [-25.373, 11.911, 21.953], [-25.373, 13.733, 23.528], [-25.36, 13.757, 20.395], [-19.029, 6.412, 21.985], [-19.033, 8.243, 23.548], [-19.038, 8.234, 20.418], [-20.622, 9.156, 21.983], [-20.621, 10.993, 23.536], [-20.624, 10.978, 20.406], [-22.204, 11.907, 21.967], [-22.196, 13.733, 23.534], [-22.201, 13.743, 20.402], [-23.782, 14.656, 21.976], [-23.787, 16.479, 23.548], [-23.781, 16.489, 20.418], [-15.859, 6.411, 21.964], [-15.86, 8.239, 23.534], [-15.87, 8.238, 20.402], [-17.452, 9.152, 21.976], [-17.448, 10.99, 23.528], [-17.462, 10.967, 20.395], [-19.036, 11.897, 21.963], [-19.023, 13.731, 23.52], [-19.032, 13.72, 20.388], [-20.613, 14.646, 21.964], [-20.605, 16.471, 23.536], [-20.614, 16.477, 20.404], [-12.689, 6.42, 21.963], [-12.699, 8.245, 23.536], [-12.688, 8.255, 20.406], [-14.282, 9.159, 21.967], [-14.288, 10.995, 23.524], [-14.29, 10.985, 20.392], [-15.87, 11.901, 21.953], [-15.865, 13.735, 23.511], [-15.863, 13.734, 20.379], [-17.445, 14.647, 21.947], [-17.441, 16.472, 23.52], [-17.436, 16.485, 20.388], [-10.732, 6.124, 17.639], [-7.967, 6.864, 17.607], [-5.213, 7.585, 17.601], [-2.431, 8.218, 17.628], [-9.87, 3.387, 17.624], [-7.119, 4.132, 17.589], [-4.371, 4.859, 17.628], [-1.576, 5.485, 17.653], [-9.045, 0.648, 17.59], [-6.298, 1.394, 17.598], [-3.538, 2.115, 17.639], [-0.736, 2.738, 17.625], [-8.319, -2.104, 17.598], [-5.562, -1.363, 17.611], [-2.797, -0.65, 17.607], [-0.007, -0.018, 17.589], [-12.48, 7.205, 15.519], [-9.707, 7.892, 15.519], [-6.933, 8.578, 15.519], [-4.16, 9.264, 15.519], [-11.688, 4.46, 15.519], [-8.914, 5.147, 15.519], [-6.141, 5.833, 15.519], [-3.368, 6.519, 15.519], [-10.895, 1.716, 15.519], [-8.122, 2.402, 15.519], [-5.349, 3.088, 15.519], [-2.575, 3.774, 15.519], [-10.103, -1.029, 15.519], [-7.33, -0.343, 15.519], [-4.556, 0.343, 15.519], [-1.783, 1.029, 15.519], [0.0, 0.0, 13.414], [-8.32, -2.059, 13.414], [-5.547, -1.372, 13.414], [-2.773, -0.686, 13.414], [-2.377, 8.235, 13.414], [-10.697, 6.176, 13.414], [-7.924, 6.862, 13.414], [-5.15, 7.548, 13.414], [-1.585, 5.49, 13.414], [-9.905, 3.431, 13.414], [-7.132, 4.117, 13.414], [-4.358, 4.804, 13.414], [-0.792, 2.745, 13.414], [-9.112, 0.686, 13.414], [-6.339, 1.372, 13.414], [-3.566, 2.059, 13.414], [-1.783, 1.029, 11.307], [-10.103, -1.029, 11.307], [-7.33, -0.343, 11.307], [-4.556, 0.343, 11.307], [-4.16, 9.264, 11.307], [-12.48, 7.205, 11.307], [-9.707, 7.892, 11.307], [-6.933, 8.578, 11.307], [-3.368, 6.519, 11.307], [-11.688, 4.46, 11.307], [-8.914, 5.147, 11.307], [-6.141, 5.833, 11.307], [-2.575, 3.774, 11.307], [-10.895, 1.716, 11.307], [-8.122, 2.402, 11.307], [-5.349, 3.088, 11.307], [-3.566, 2.059, 9.203], [-0.792, 2.745, 9.203], [-9.112, 0.686, 9.203], [-6.339, 1.372, 9.203], [-2.773, -0.686, 9.203], [0.0, 0.0, 9.203], [-8.32, -2.059, 9.203], [-5.547, -1.372, 9.203], [-5.15, 7.548, 9.203], [-2.377, 8.235, 9.203], [-10.697, 6.176, 9.203], [-7.924, 6.862, 9.203], [-4.358, 4.804, 9.203], [-1.585, 5.49, 9.203], [-9.905, 3.431, 9.203], [-7.132, 4.117, 9.203], [-5.349, 3.088, 7.114], [-2.575, 3.774, 7.114], [-10.895, 1.716, 7.114], [-8.122, 2.402, 7.114], [-4.556, 0.343, 7.114], [-1.783, 1.029, 7.114], [-10.103, -1.029, 7.114], [-7.33, -0.343, 7.114], [-6.933, 8.578, 7.114], [-4.16, 9.264, 7.114], [-12.48, 7.205, 7.114], [-9.707, 7.892, 7.114], [-6.141, 5.833, 7.114], [-3.368, 6.519, 7.114], [-11.688, 4.46, 7.114], [-8.914, 5.147, 7.114]]}}], "run_times": ["starting structure from the learned potential PET-MAD, 2 runs (125 to 141 atoms): 66 to 74 s each on 16 vCPUs (AMD EPYC).", "r²SCAN+rVV10 relaxation in our DFT code, 2 runs (125 to 141 atoms): 864 to 891 s each on 60 vCPUs (AMD EPYC).", "r²SCAN+rVV10 single point in our DFT code, 2 runs (125 to 141 atoms): 273 to 399 s each on 60 vCPUs (AMD EPYC).", "r²SCAN+rVV10 single points on the whole and its two parts in our DFT code, 2 runs (125 to 141 atoms): 266 to 275 s each on 60 vCPUs (AMD EPYC)."]}